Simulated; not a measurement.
{"formula": "K4IrO4", "space_group": "C2/m", "property": "refractive index and optical absorption", "method": {"name": "r²SCAN by independent particles, moved to HSE06's gap, without excitons, local fields, phonons or spin–orbit coupling", "program": "dft", "known_error": "We have no test on magnets, and in our tests on 54 other crystals with direct gaps over 1.2 eV, it missed the refractive index measured below the gap by 3% on average."}, "notes": ["Spin–orbit coupling, which is left out, may change the gap and this spectrum.", "The onsets share the error of HSE06's gap. In our one test on a magnet of a 4d or 5d metal HSE06's gap was about 2 eV wider than the measured one, and in 44 magnetic insulators of 3d metals it missed by 0.7 eV on average.", "The remaining notes are on the crystal's structure and ground state.", "With spin–orbit coupling a gap in r²SCAN is usually too narrow, so it needn't be nearer the real one than the gap without.", "The magnetic orders were compared without spin–orbit coupling, which is strong on Ir, and can change which is lowest.", "r²SCAN can choose the wrong magnetic order, or give one to a crystal that really has none."], "caution": "Some of these results are doubtful; see the notes after them.", "values": {"refractive_index_at_long_wavelengths": 1.85, "electronic_permittivity": 3.43, "refractive_index_at_589_nm": 1.93, "refractive_index_at_589_nm_by_polarisation": {"at 29° from a": 1.69, "at 23° from b": 2.04, "at 49° from c": 2.04}, "birefringence_at_long_wavelengths": 0.285, "birefringence_at_589_nm": 0.351, "abbe_number": null, "onset_of_direct_absorption_at_1_per_μm_eV": 2.49, "onset_above_band_gap_eV": 0.09, "onset_of_direct_absorption_at_10_per_μm_eV": 4.09, "direct_absorption_at_589_nm_per_μm": 0, "efficiency_of_an_ideal_solar_cell_0.5_μm_thick_by_direct_absorption_percent": 4.5}, "structure": {"cell": {"a": 9.13, "b": 6.313, "c": 6.134, "beta": 105.58}, "sites": [["K", "4i", 0.192, 0, 0.586], ["K", "4i", 0.3783, 0, 0.1382], ["Ir", "2a", 0, 0, 0], ["O", "8j", 0.1102, 0.2137, 0.1993]], "relaxed_in": "r²SCAN", "starting_structure": "a calculated one from the Materials Project"}, "ground_state": {"method": "r²SCAN", "program": "dft", "energy_above_hull_meV_per_atom": 0, "magnetic_order": "antiferromagnetic"}, "notes_on_the_results": {"notes": ["Every transition is moved up by 1.34 eV, which makes the least direct gap 2.45 eV, as in HSE06. The band gap in HSE06 is 2.40 eV, and without phonons nothing is absorbed between the two.", "The transition across r²SCAN's least direct gap is forbidden or nearly so: its Kane energy 2|p|²/m is under 0.01 eV. The first transition at that point whose mean Kane energy is 1 eV or more lies 2.51 eV higher.", "Some polarisation reaches 1 per μm at 2.48 eV, but from 2.59 to 2.92 eV none does, and only at 3.08 eV do they all. The first polarisation lies at 29° from b and the last at 10° from a, 55° apart. In between, the strongest absorption falls back to 0.00 per μm, at 2.77 eV.", "Up to 9 eV, the mean ε₂, smoothed, has 6 peaks, of which the lowest in energy and the most prominent are 0.44 at 3.0 eV, 6.7 at 4.2 eV, 4.8 at 4.7 eV and 3.9 at 5.2 eV.", "The mean index rises by 0.0375 from 656 to 486 nm, for an Abbe number of 24.9, which doesn't count, since the crystal absorbs at or near those wavelengths.", "Sunlight (AM1.5G) offers 7.5 mA/cm² above the band gap of 2.40 eV, of which a film 500 nm thick on a mirror, with no reflection at its front, absorbs 2.4. With only the radiative loss of a perfect absorber with that gap, a film's efficiency would be 4.5%. That is as uncertain as the absorption near the edge.", "The shift exceeds the gap that it corrects, so the strength of the absorption near the edge is uncertain. Where that absorption is strong, the index is uncertain too, even at long wavelengths. In a magnet one shift for all transitions is crude, and those within an ion's own shell, which colour many such crystals, are missing. If p, d or f levels of Ir form a band edge, spin–orbit coupling mixes them, which can brighten a weak or forbidden transition, though not one that parity forbids, and can shrink the spread between polarisations.", "A weaker band lies below the main absorption, and the onset at 1 per μm may be either's.", "The remaining notes are on the crystal's structure and ground state.", "Without a U, the gap in r²SCAN of a compound with moments on an open d shell can be several times too narrow."]}, "run_times": {"this_property": ["HSE06 single point with band energies (18 atoms, 24 k-points, bands at 5 k-points, spin-polarised): 47 s on 16 vCPUs (AMD EPYC).", "r²SCAN single point with independent-particle optics, 2 runs (18 atoms, 120 k-points, spin-polarised): 32 s (1 k-point for the optics, 35 empty bands) and 11 min (77 empty bands) on 16 vCPUs (AMD EPYC).", "Together these used 3.4 vCPU-hours."]}}